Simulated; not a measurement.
{"formula": "Ru2NbAl", "space_group": "Fm-3m", "property": "vacancy", "of": {"defect": "Nb vacancy", "ends_as": "Ru on Nb's site beside a vacancy of Ru", "charge": 0}, "method": {"name": "r²SCAN supercell, relaxed in a fixed cell", "program": "dft", "known_error": "In 25 pure metals the vacancy's energy was 0.3 eV from the measured one on average and up to 1.1 eV off; no alloy or metallic compound was checked, and of magnetic compounds only two oxides, whose O vacancies were 0.3 and 0.9 eV too high."}, "notes": ["It is in a supercell of 64 atoms that repeats every 10.7 Å.", "In the compound the chemical potential of Nb is at most its element's, and wherever it is lower, the vacancy costs less by as much."], "caution": "Some of these results are doubtful; see the notes after them.", "values": {"formation_energy_with_its_atom_put_in_its_element_eV": 4.74, "the_same_with_no_atom_moved_eV": 5.61, "element_as": "bcc Nb (space group Im-3m)", "change_of_net_moment_muB": null}, "structure": {"cell": {"a": 6.154}, "sites": [["Ru", "8c", 0.25, 0.25, 0.25], ["Nb", "4a", 0, 0, 0], ["Al", "4b", 0.5, 0.5, 0.5]], "relaxed_in": "r²SCAN", "starting_structure": "a measured one from the Crystallography Open Database"}, "ground_state": {"method": "r²SCAN", "program": "dft", "energy_above_hull_meV_per_atom": 0, "magnetic_order": "none"}, "notes_on_the_results": {"notes": ["Relaxing moves the nearest atoms: 8 Ru by up to 2.52 Å inwards; 6 Al by 0.02 Å inwards on average. One Ru atom moves into the empty site and leaves its own, so the defect is an antisite beside a vacancy of Ru. The distances that shorten by 0.4 Å or more, to under 3.6 Å, are 3 Ru–Ru from 3.08 to 2.58 Å, 1 Ru–Ru from 5.33 to 2.69 Å, 3 Ru–Ru from 4.35 to 2.72 Å and 3 Al–Ru from 5.10 to 3.16 Å.", "A learned potential (PET-OMat) gave DFT its first guess. It also pushed the atoms around this vacancy to look for other minima, and the lowest that it reached in that way led DFT to the form that counts. Such a search can miss a still lower one. Also relaxed: the same site from its first guess, 0.71 eV higher (its largest move is Al's 0.03 Å). That comparison is only on the relaxation's coarser k-points.", "It came out with a moment of 1.9 μB, which isn't settled, since r²SCAN gives false moments to some non-magnetic metals."]}, "run_times": {"this_property": ["The learned potential PET-OMat, relaxations of a supercell with a vacancy (63 atoms, 1 defect position): 39 s on 16 vCPUs (AMD EPYC).", "r²SCAN relaxation in a fixed cell, 4 runs (3×3×3 k-mesh): from 19 s (63 atoms, 4 steps) to 68 s (63 atoms, spin-polarised, 5 steps) on 16 vCPUs (AMD EPYC), summing to 2.6 min.", "r²SCAN single point, 6 runs (63 atoms, spin-polarised): from 17 s (3×3×3 k-mesh) to 3.5 min (6×6×6 k-mesh) on 16 vCPUs (AMD EPYC), summing to 6.9 min.", "r²SCAN single point, 2 runs (4 atoms): 4 s (432 k-points) and 6 s (3,456 k-points) on 4 vCPUs (AMD EPYC).", "Together these used 2.7 vCPU-hours.", "Its runs, timed or not, include those on the perfect crystal, but not any shared ones behind its element's energy."]}}